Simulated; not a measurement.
{"formula": "Hf2Zr3Ga3", "space_group": "P6_3/mcm", "property": "electric field gradients and quadrupole couplings", "method": {"name": "r²SCAN", "program": "dft", "known_error": "In our tests on 74 crystals, none a known magnet or with a U, 83 quadrupole couplings lay typically 10% from the measured ones, but small ones can be far off, and in four salts with nearly degenerate d orbitals Fe's Mössbauer splittings were mostly 1.6 to 3 times too large."}, "notes": ["The gradients are for atoms at rest. Vzz is the tensor's principal value of largest size. A coupling is the size of eQVzz/h, for the isotope's tabulated quadrupole moment Q (Stone, IAEA, INDC(NDS)-0833, 2021).", "Spin–orbit coupling is left out, which can move the gradients at and beside Hf. In our tests it moved some heavy elements' by next to nothing, and Bi's in Bi₂Se₃ by over half.", "The gradients are those of the magnetic state, whose order, uneven filling of the orbitals or slight distortion can give a site a gradient or an asymmetry that the structure's symmetry forbids. Where it makes a site's atoms differ, the largest is given. An NQR line leaves out the hyperfine field of that order, which would split it."], "caution": "Some of these results are doubtful; see the notes after them.", "structure": {"cell": {"a": 8.032, "c": 5.747}, "sites": [["Hf", "4d", "1/3", "2/3", 0], ["Zr", "6g", 0.2443, 0, 0.25], ["Ga", "6g", 0.6067, 0, 0.25]], "relaxed_in": "r²SCAN", "starting_structure": "a guess, made by putting other elements into another crystal's structure, and relaxing or resizing it with learned potentials"}, "values": {"sites": {"Hf": {"Vzz_1e21_V_per_m2": -1.95, "asymmetry": 0.0, "isotope": "177Hf", "quadrupole_coupling_size_MHz": 159, "highest_NQR_line_MHz": 34.1}, "Zr": {"Vzz_1e21_V_per_m2": -6.95, "asymmetry": 0.08, "isotope": "91Zr", "quadrupole_coupling_size_MHz": 29.6, "highest_NQR_line_MHz": 8.86}, "Ga": {"Vzz_1e21_V_per_m2": 5.57, "asymmetry": 0.06, "Vzz_axis": "along c", "isotope": "69Ga", "quadrupole_coupling_size_MHz": 23.1, "highest_NQR_line_MHz": 11.5}}}, "ground_state": {"method": "r²SCAN", "program": "dft", "energy_above_hull_meV_per_atom": 0, "magnetic_order": "antiferromagnetic", "kind_of_order_is_decided_in_this_method": false}, "notes_on_the_results": {"notes": ["By Löwdin's projections, Ga's p orbital along the axis of Vzz holds 0.84 electrons, and the two across it 0.94 each on average. These counts move charge from anions to cations, so they compare only between sites with like neighbours, and to about 0.03 electron. In our tests an imbalance of under 0.2 electron followed the gradient poorly.", "At Hf and Zr, a coarser mesh of k-points may change the gradient by up to a quarter, or by 0.04 × 10²¹ V/m² where it is small.", "The remaining notes are on the crystal's structure and ground state.", "The magnetic order is undecided, since the lowest states are too close to rank with confidence. DFT often gives a metal weak moments that the real one lacks, so this one's may not be real."]}, "run_times": {"this_property": ["r²SCAN single point with electric field gradients, 2 runs (16 atoms, spin-polarised): 89 s (324 k-points) and 2.4 min (704 k-points) on 16 vCPUs (AMD EPYC).", "r²SCAN single point (16 atoms, 324 k-points, spin-polarised): 97 s on 16 vCPUs (AMD EPYC).", "Together these used 87 vCPU-minutes."]}}